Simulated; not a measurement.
{"formula": "YMn3Si2", "space_group": "C2/m", "property": "a calculation that gave no result", "of": {"calculation": "magnetocrystalline anisotropy", "settings": {"functional": "r2SCAN", "self-consistent": false}}, "method": {"name": "magnetocrystalline anisotropy, for the crystal as relaxed in r²SCAN", "program": "dft"}, "notes": ["The remaining notes are on the crystal's structure and ground state.", "r²SCAN can give a metal moments that are too large, or that the real one lacks, and can choose the wrong order.", "r²SCAN's large moments on Mn made several metals' volumes over 5% too large in our tests."], "structure": {"cell": {"a": 14.846, "b": 3.933, "c": 7.442, "beta": 116.15}, "sites": [["Y", "4i", 0.1484, 0, 0.0647], ["Mn", "4i", 0.0439, 0, 0.3797], ["Mn", "4i", 0.3103, 0, 0.5396], ["Mn", "4i", 0.4109, 0, 0.3333], ["Si", "4i", 0.1942, 0, 0.6969], ["Si", "4i", 0.4777, 0, 0.8262]], "relaxed_in": "r²SCAN", "starting_structure": "a calculated one from the Alexandria database"}, "ground_state": {"method": "r²SCAN", "program": "dft", "energy_above_hull_meV_per_atom": 44, "magnetic_order": "antiferromagnetic"}, "notes_on_the_results": {"notes": ["The anisotropy is not settled, since the spins' response to spin–orbit coupling comes out unstable. An unstable response may be the method's fault, or the calculated collinear order may be no minimum."]}, "run_times": {"this_calculation": ["r²SCAN single point with force-theorem magnetic anisotropy, stopped by an error, 3 runs (12 atoms, 225 k-points, spin-polarised): 69 s to 2.0 min each on 16 vCPUs (AMD EPYC), summing to 4.3 min."]}}